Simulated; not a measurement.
{"material": "amorphous SiO₂/largely crystalline HfO₂ with an oxide layer of 50% Ge and 50% Lu", "family": "dipole layers between amorphous silica and largely crystalline hafnia", "design": {"dopant": "Ge", "codopant": "Lu", "share": 50}, "added_cations_1e14_per_cm2": {"Ge": 3.63, "Lu": 3.63}, "method": "Learned potentials made this structure. NEP89 quenched the two films, and PET-MAD relaxed them, and then, with every mass set to 25 u, melted the middle of the stack at 5000 K, held it at 3200 K for 4.5 ps, cooled it to 1400 K in 9 ps and then to 100 K, and relaxed it. r²SCAN at 500 eV (PAW, Γ point, dipole correction) then relaxed it for up to 12 steps, towards 0.12 eV/Å. Atoms tagged 0 stayed where the potentials put them, and those tagged 2 moved as one body. The undoped stacks' and crystalline oxides' values were calculated beforehand in the DFT code, with the same PAW files. A threshold shift is the vacuum step of a blank, which is the same stack with a layer of HfO₂, less this stack's.", "check_against_measurements": "This method missed its check: for six elements, differences between mean shifts were 0.32 V off, where 0.25 was allowed and predicting no change gives 0.44. That supports a large change's direction, and not its size. The other quantities are unchecked. No measured shift was compared for Ge. No measured shift was compared for Lu.", "limits": "There is no silicon channel, gate metal or fixed charge, and the layer was put at the interface by hand. The potentials have no explicit long-range electrostatics. PET-MAD's energies favour large dipoles more than r²SCAN's do, so it probably exaggerates differences between layers. The slab's free faces can set its gap. The melt's height is fixed by an assumed volume for each oxide, which the added thickness mostly repeats.", "note": "This is one small glass. Its step scatters from glass to glass by 0.6 to 1.2 V, depending on the layer, so only the mean of many is a prediction. A state's shares are as the DFT code divides it among the atoms, and another division would give other shares.", "zero_of_the_shifts": "The blank only adds HfO₂ to HfO₂, which should shift nothing, yet its vacuum step lies 0.26 ± 0.05 V from that of the stack with no layer, for an unknown cause. So the zero of these shifts is unsure by about that much, and those from the blank were mostly more negative than the measured ones. This layer's mean shift is negative from the blank and positive from the stack with no layer, so the calculation doesn't show which way it moves a threshold.", "threshold_shift_of_all_cells_V": {"mean": -0.124, "standard_error": 0.075, "cells": 124, "mean_from_the_stack_with_no_layer": 0.142}, "r2SCAN": {"vacuum_step_hafnia_less_silica_eV": -1.725, "slab_gap_eV": 3.967, "highest_filled_state_shares": {"O": 0.94, "Si": 0.0, "Hf": 0.05, "Lu": 0.0, "Ge": 0.0}, "lowest_empty_state_shares": {"O": 0.51, "Si": 0.0, "Hf": 0.36, "Lu": 0.02, "Ge": 0.1}, "threshold_shift_V": 0.107, "largest_force_left_eV_per_angstrom": 0.115, "dopants": {"Ge": {"effective_coordination_number": 3.96, "oxygen_bond_angstrom": 1.75, "share_of_its_oxygens_on_Si": 0.15, "share_of_its_oxygens_on_Hf": 0.46}, "Lu": {"effective_coordination_number": 4.7, "oxygen_bond_angstrom": 2.156, "share_of_its_oxygens_on_Si": 0.28, "share_of_its_oxygens_on_Hf": 0.72}}, "Si_O_Si_bridges": 44, "oxygens_on_one_Si": 8, "O_O_bonds": 0}, "structure_from_the_learned_potentials": {"cell_angstrom": [10.5, 10.5, 29.0], "elements": "O O O O Si O Si O O O O O Si O O Si Si Si O Si Si O O O Si O Si O O Si O O O Si O O O O O Si Si O O Si O O O O O Si Si O O O O O O Si Si O Si O O O Si Si O O Si O O Si O O Hf Hf O O O O O O O O O Hf Hf O Hf O Hf Hf Hf Hf O O Hf O Hf O O O O O O O O Hf Hf O Hf Hf Hf O O O Hf O O O O O O Hf O Hf O O O O O O Hf Hf O O O Hf O O O O Hf Hf O O O O Lu Lu O Ge Ge Lu O Ge O O O O O O Lu O Ge O", "tags": "1011000011011110101110010000111011011111000100010111010000001110010100101121121211222112121112222122121112122222112222212112111112122121111222121111111111111111111111", "positions_angstrom": [[3.423, 7.708, 10.339], [8.443, 6.073, 7.714], [1.379, 0.745, 14.617], [3.193, 8.692, 15.925], [9.724, 2.888, 8.196], [2.887, 0.908, 7.9], [4.263, 3.494, 6.868], [10.034, 6.24, 5.705], [9.366, 0.861, 14.423], [0.003, 9.706, 12.678], [4.219, 4.968, 6.201], [9.098, 6.058, 10.478], [3.305, 1.882, 9.182], [4.767, 5.529, 10.403], [5.706, 4.605, 12.74], [7.697, 0.242, 5.726], [0.077, 10.297, 14.203], [8.454, 5.959, 6.081], [6.477, 1.994, 9.777], [5.999, 9.805, 12.991], [4.402, 5.146, 11.957], [3.634, 6.554, 8.063], [2.22, 6.694, 5.899], [5.455, 0.027, 14.333], [1.938, 1.7, 6.814], [7.77, 4.581, 5.491], [6.352, 8.117, 5.985], [4.83, 7.526, 5.841], [7.523, 4.245, 9.404], [5.843, 0.634, 10.318], [9.288, 5.153, 13.106], [3.028, 2.708, 6.112], [8.9, 8.838, 8.914], [8.723, 5.288, 9.103], [8.655, 2.882, 7.008], [9.078, 2.002, 9.371], [0.551, 4.371, 11.486], [1.037, 6.306, 15.33], [0.678, 8.992, 10.142], [7.825, 2.789, 10.107], [7.491, 9.409, 8.369], [9.236, 10.458, 5.282], [0.541, 7.594, 7.799], [0.776, 8.617, 11.746], [6.641, 9.567, 5.253], [3.904, 3.24, 8.46], [10.012, 4.357, 8.83], [6.492, 9.863, 9.563], [6.643, 8.289, 7.568], [3.533, 6.262, 9.607], [10.044, 5.664, 11.761], [2.289, 8.746, 12.357], [7.672, 0.173, 7.36], [3.177, 4.085, 11.906], [0.144, 10.117, 7.567], [0.609, 8.67, 5.398], [5.844, 3.1, 6.697], [0.024, 8.908, 8.647], [0.727, 7.261, 6.199], [7.322, 1.73, 5.173], [1.99, 4.044, 10.792], [2.229, 5.313, 9.8], [2.117, 2.553, 10.114], [1.306, 0.767, 5.642], [0.179, 10.134, 5.936], [3.632, 7.955, 11.93], [0.671, 2.4, 7.615], [0.309, 7.085, 12.029], [3.73, 6.478, 6.465], [7.495, 7.1, 5.439], [4.249, 0.911, 10.085], [7.357, 3.101, 6.08], [7.534, 9.619, 16.259], [10.323, 0.563, 17.844], [7.367, 7.181, 23.398], [1.04, 3.861, 19.715], [6.241, 4.354, 15.561], [8.515, 1.931, 23.826], [4.671, 3.618, 18.022], [8.841, 3.682, 22.013], [2.36, 0.042, 18.103], [10.108, 9.181, 20.028], [3.265, 5.428, 23.824], [0.867, 3.678, 21.821], [0.828, 8.93, 23.779], [0.982, 0.229, 19.671], [8.943, 2.22, 18.552], [8.516, 8.929, 23.827], [5.915, 3.784, 19.703], [6.116, 3.683, 21.814], [3.443, 8.97, 18.648], [3.712, 1.728, 18.153], [0.976, 7.088, 19.619], [7.367, 3.681, 23.4], [3.271, 8.935, 23.823], [6.075, 8.932, 23.768], [4.707, 8.933, 22.293], [0.143, 3.289, 17.903], [9.959, 8.932, 22.304], [3.27, 1.932, 23.822], [8.415, 7.046, 15.542], [3.586, 3.681, 22.006], [7.377, 9.033, 13.447], [7.817, 0.582, 18.896], [4.019, 5.828, 16.257], [3.591, 7.182, 22.013], [10.208, 5.454, 20.176], [4.706, 1.933, 22.293], [7.37, 0.18, 23.4], [0.826, 1.933, 23.781], [9.958, 1.932, 22.305], [2.12, 3.68, 23.403], [6.233, 10.408, 19.758], [5.734, 7.649, 15.005], [8.839, 7.184, 22.008], [6.07, 5.432, 23.77], [2.12, 7.181, 23.404], [6.117, 7.18, 21.812], [0.869, 7.184, 21.82], [10.357, 7.597, 17.871], [3.59, 0.184, 22.006], [6.403, 5.559, 18.141], [4.9, 8.846, 12.305], [2.125, 0.181, 23.405], [10.198, 1.9, 20.201], [6.006, 7.118, 19.491], [7.764, 3.537, 19.353], [2.295, 2.161, 19.555], [4.85, 0.014, 18.369], [0.822, 5.436, 23.772], [4.874, 8.753, 20.195], [8.513, 5.434, 23.823], [4.704, 5.431, 22.295], [1.225, 7.867, 16.347], [6.074, 1.934, 23.767], [7.336, 8.588, 19.372], [2.332, 7.439, 18.03], [0.501, 1.982, 16.253], [4.133, 2.757, 14.095], [8.843, 0.181, 22.014], [0.869, 0.18, 21.824], [6.118, 0.18, 21.814], [6.932, 1.037, 15.708], [9.954, 5.434, 22.299], [7.032, 2.393, 14.127], [2.151, 5.413, 19.556], [2.111, 8.931, 20.106], [0.059, 9.15, 15.34], [9.726, 5.481, 15.137], [8.968, 9.244, 18.108], [6.243, 0.452, 11.877], [5.654, 3.51, 14.105], [7.374, 8.295, 15.067], [9.024, 2.759, 13.442], [5.023, 5.493, 20.259], [5.312, 4.862, 16.931], [5.181, 1.514, 16.437], [5.045, 7.818, 17.82], [8.324, 2.088, 16.653], [10.316, 3.411, 15.092], [5.161, 1.905, 20.05], [3.822, 6.512, 12.654], [3.576, 1.014, 14.968], [2.481, 2.163, 16.558], [4.466, 7.521, 16.153], [8.236, 2.89, 11.614]]}, "structure_after_r2SCAN": {"cell_angstrom": [10.5, 10.5, 29.0], "elements": "O O O O Si O Si O O O O O Si O O Si Si Si O Si Si O O O Si O Si O O Si O O O Si O O O O O Si Si O O Si O O O O O Si Si O O O O O O Si Si O Si O O O Si Si O O Si O O Si O O Hf Hf O O O O O O O O O Hf Hf O Hf O Hf Hf Hf Hf O O Hf O Hf O O O O O O O O Hf Hf O Hf Hf Hf O O O Hf O O O O O O Hf O Hf O O O O O O Hf Hf O O O Hf O O O O Hf Hf O O O O Lu Lu O Ge Ge Lu O Ge O O O O O O Lu O Ge O", "tags": "1011000011011110101110010000111011011111000100010111010000001110010100101121121211222112121112222122121112122222112222212112111112122121111222121111111111111111111111", "positions_angstrom": [[3.292, 7.758, 10.322], [8.443, 6.073, 7.714], [1.036, 0.835, 14.678], [2.811, 8.887, 16.009], [9.724, 2.888, 8.196], [2.887, 0.908, 7.9], [4.263, 3.494, 6.868], [10.034, 6.24, 5.705], [9.036, 0.93, 14.346], [-0.17, 9.747, 12.684], [4.219, 4.968, 6.201], [9.044, 6.083, 10.455], [3.281, 1.897, 9.184], [4.693, 5.615, 10.457], [5.504, 4.695, 12.869], [7.697, 0.242, 5.726], [-0.234, 10.385, 14.192], [8.454, 5.959, 6.081], [6.457, 1.975, 9.728], [5.804, 9.894, 13.008], [4.267, 5.243, 11.993], [3.634, 6.554, 8.063], [2.22, 6.694, 5.899], [5.184, 0.135, 14.318], [1.938, 1.7, 6.814], [7.77, 4.581, 5.491], [6.352, 8.117, 5.985], [4.83, 7.526, 5.841], [7.51, 4.238, 9.358], [5.816, 0.636, 10.309], [9.17, 5.221, 13.079], [3.028, 2.708, 6.112], [8.897, 8.826, 8.896], [8.714, 5.285, 9.091], [8.655, 2.882, 7.008], [9.071, 2.014, 9.378], [0.484, 4.435, 11.466], [0.753, 6.468, 15.453], [0.622, 9.033, 10.156], [7.788, 2.787, 10.069], [7.491, 9.409, 8.369], [9.236, 10.458, 5.282], [0.541, 7.594, 7.799], [0.649, 8.679, 11.763], [6.641, 9.567, 5.253], [3.904, 3.24, 8.46], [10.012, 4.357, 8.83], [6.491, 9.863, 9.574], [6.643, 8.289, 7.568], [3.469, 6.307, 9.607], [9.971, 5.709, 11.751], [2.159, 8.838, 12.363], [7.672, 0.173, 7.36], [3.079, 4.148, 11.902], [0.144, 10.117, 7.567], [0.609, 8.67, 5.398], [5.844, 3.1, 6.697], [0.024, 8.908, 8.647], [0.727, 7.261, 6.199], [7.322, 1.73, 5.173], [1.916, 4.081, 10.77], [2.18, 5.332, 9.764], [2.085, 2.584, 10.106], [1.306, 0.767, 5.642], [0.179, 10.134, 5.936], [3.484, 8.034, 11.91], [0.671, 2.4, 7.615], [0.219, 7.136, 12.042], [3.73, 6.478, 6.465], [7.495, 7.1, 5.439], [4.22, 0.927, 10.092], [7.357, 3.101, 6.08], [7.195, 9.698, 16.325], [9.906, 0.684, 17.956], [6.906, 7.366, 23.485], [0.576, 4.02, 19.789], [5.81, 4.423, 15.693], [8.054, 2.116, 23.912], [4.222, 3.764, 18.092], [8.38, 3.868, 22.1], [1.916, 0.198, 18.213], [9.65, 9.354, 20.143], [2.804, 5.613, 23.91], [0.406, 3.864, 21.907], [0.367, 9.116, 23.865], [0.537, 0.393, 19.766], [8.504, 2.37, 18.59], [8.055, 9.114, 23.913], [5.46, 3.955, 19.786], [5.655, 3.868, 21.9], [3.007, 9.14, 18.763], [3.264, 1.886, 18.236], [0.538, 7.247, 19.702], [6.906, 3.866, 23.486], [2.81, 9.12, 23.909], [5.614, 9.118, 23.854], [4.246, 9.118, 22.379], [-0.276, 3.416, 17.964], [9.498, 9.117, 22.39], [2.809, 2.117, 23.908], [8.07, 7.073, 15.575], [3.125, 3.866, 22.092], [7.126, 9.085, 13.542], [7.343, 0.753, 18.919], [3.608, 6.013, 16.336], [3.13, 7.367, 22.1], [9.745, 5.637, 20.247], [4.245, 2.118, 22.379], [6.909, 0.365, 23.486], [0.365, 2.118, 23.867], [9.497, 2.117, 22.392], [1.659, 3.865, 23.489], [5.787, 10.59, 19.848], [5.373, 7.79, 15.124], [8.378, 7.37, 22.094], [5.609, 5.617, 23.857], [1.659, 7.366, 23.49], [5.656, 7.365, 21.898], [0.408, 7.369, 21.906], [9.949, 7.78, 17.952], [3.129, 0.369, 22.092], [5.95, 5.727, 18.229], [4.752, 8.934, 12.262], [1.664, 0.366, 23.491], [9.725, 2.081, 20.273], [5.58, 7.291, 19.582], [7.296, 3.669, 19.375], [1.841, 2.33, 19.639], [4.401, 0.19, 18.479], [0.361, 5.621, 23.858], [4.437, 8.929, 20.289], [8.052, 5.619, 23.909], [4.243, 5.616, 22.381], [0.841, 8.048, 16.445], [5.613, 2.119, 23.853], [6.895, 8.769, 19.486], [1.928, 7.6, 18.132], [0.104, 2.07, 16.323], [3.787, 2.816, 14.156], [8.382, 0.366, 22.1], [0.408, 0.365, 21.91], [5.657, 0.366, 21.9], [6.568, 1.118, 15.766], [9.493, 5.62, 22.385], [6.69, 2.501, 14.211], [1.694, 5.567, 19.641], [1.665, 9.098, 20.215], [-0.318, 9.257, 15.346], [9.48, 5.596, 15.128], [8.537, 9.403, 18.227], [6.174, 0.494, 11.885], [5.294, 3.595, 14.211], [7.046, 8.353, 15.15], [8.678, 2.867, 13.499], [4.576, 5.672, 20.346], [4.872, 5.019, 17.013], [4.83, 1.584, 16.498], [4.627, 8.011, 17.918], [8.045, 2.132, 16.652], [9.989, 3.504, 15.15], [4.706, 2.084, 20.147], [3.652, 6.604, 12.66], [3.238, 1.062, 15.033], [2.095, 2.247, 16.612], [4.08, 7.703, 16.248], [8.126, 2.924, 11.59]]}, "run_times": ["melt and quench of 2 cells with the learned potential PET-MAD, 64 runs (166 atoms): 2,081 to 5,269 s each on 4 vCPUs (AMD EPYC, Intel Xeon).", "r²SCAN relaxation, 128 runs (166 atoms): 111 to 739 s each on 16 vCPUs (AMD EPYC, Intel Xeon).", "HSE06 single point, 4 runs (166 atoms): 415 to 2,049 s each on 16 vCPUs (AMD EPYC, Intel Xeon)."]}